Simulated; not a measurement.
{"formula": "YIn5", "space_group": "Cmmm", "property": "optical response and colour of a metal", "method": {"name": "r²SCAN", "program": "dft", "known_error": "In our tests on 21 metals, its reflectance near 633 nm missed the measured one by 4 percentage points in the median, but by 19 to 28 in copper, TiN and AuAl₂, and in an earlier test by 38 in VN."}, "notes": ["The spectrum is that of independent particles, without local fields or spin–orbit coupling. The free electrons' damping isn't calculated, but taken as 0.1 eV. The transitions between bands are smeared by 0.1 eV, and their lifetimes, which would smooth peaks and dips, are left out.", "A reflectance is a flat surface's at normal incidence, and the colour is that of its mirror reflection in daylight. They and ε are means over polarisations. The film is free-standing and has that mean ε, and the sunlight is AM1.5G. The sphere is far smaller than the wavelength, and a value for a range is a mean over photon energy.", "The lowest plasmon is taken as the first energy at which ε₁ rises through zero with an ε₂ under 2, or under 5 if that zero is sharp. The strongest peak of energy loss can lie far higher. Over 8 eV ε₁ often grazes zero, so the plasmon can be many eV wide, and another zero could have counted. Its energy hasn't been tested against measurement."], "structure": {"cell": {"a": 4.662, "b": 13.803, "c": 4.688}, "sites": [["Y", "2a", 0, 0, 0], ["In", "2c", 0.5, 0, 0.5], ["In", "4i", 0, 0.3307, 0], ["In", "4j", 0, 0.1698, 0.5]], "relaxed_in": "r²SCAN", "starting_structure": "a calculated one from the Alexandria database"}, "values": {"unscreened_plasma_energy_of_free_electrons_eV": 5.87, "least_unscreened_plasma_energy_over_polarisations_eV": 5.46, "polarisation_of_plasmon_and_onset": "along a", "lowest_plasmon_eV": 11.71, "interband_onset_eV": null, "reflectance_percent": {"450 nm": 76, "550 nm": 77, "633 nm": 76, "650 nm": 76}, "permittivity_at_633_nm": {"ε1": -25, "ε2": 30}, "interband_ε2": {"0.5 eV": 127, "0.75 eV": 100, "1 eV": 66, "1.25 eV": 56, "1.5 eV": 48, "2 eV": 29, "3 eV": 12, "5 eV": 3.5}, "plasmonic_quality_−ε1/ε2_at_633_nm": 0.82, "colour_CIELAB": {"L*": 90, "a*": 0, "b*": 0, "C*": 0}, "sunlight_absorbed_by_an_opaque_piece_percent": 22, "daylight_through_a_10_nm_film_percent": 13, "width_of_hyperbolic_range_eV": 0.0, "absorption_of_a_small_sphere_in_water_um2_per_um3": {"400 to 700 nm": 8.0, "700 to 1350 nm": 2.2}, "mean_interband_ε2_from_800_to_2500_nm": 76}, "ground_state": {"method": "r²SCAN", "program": "dft", "energy_above_hull_meV_per_atom": 76, "magnetic_order": "none"}, "notes_on_the_results": {"notes": ["The free electrons' plasma energy is 5.87 eV (6.4 along a, 5.7 along b and 5.5 along c). The plasmon is given for light polarised along a, where the crystal conducts best. With the transitions between bands, the lowest plasmon lies at 11.71 eV, where that polarisation's ε₁ rises through zero and ε₂, with the free electrons' part, is 0.14.", "For light polarised along a, the ε₂ of the transitions between bands is already over 1 at 0.3 eV, the lowest energy that is looked at, so no onset is given. A clear window, in which it stays under 1 just above the plasmon, is looked for only where the plasmon lies under 5 eV.", "At 633 nm, depending on the polarisation, it reflects 76% along a, 78% along b and 75% along c, a contrast of 3 points.", "The absorption of a small sphere of it in water has no strong, clear peak between 0.5 and 5 eV, but rises to 90 μm² per μm³ by 5 eV. The sphere's plasmon needs ε₁ near −3.5 and a small ε₂."]}, "run_times": {"this_property": ["r²SCAN single point with independent-particle optics (6 atoms, 400 k-points, 100-point k-mesh for the optics, 87 bands, k·p interpolation between the k-points): 73 s on 4 vCPUs (Intel Xeon)."]}}